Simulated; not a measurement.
{"formula": "SrCoO3", "space_group": "Pna2_1", "property": "effective masses", "method": {"name": "r²SCAN+U without spin–orbit coupling or phonons, as the bare bands' conductivity masses, averaged over each edge's carriers at 300 K", "program": "The DFT code and BoltzTraP2 26.3.1"}, "notes": ["A carrier's mass is the harmonic mean over directions.", "The distance to the next band is the least at one k-point, among the states within 0.1 eV of the edge.", "The moments are held in their order, which a real crystal may have lost at 300 K. Another order, even of nearly the same energy, can halve or double a heavy mass.", "Values are capped at 50 mₑ. A heavier mass is only rough, and the interpolation's noise can make it far too light.", "These masses can depend strongly on the U, and with the same U two codes differed by a quarter in one of our tests. Real carriers in such a crystal may hop as small polarons, which are left out.", "Coordinates of k are in the reciprocal axes of the conventional cell.", "The remaining notes are on the crystal's structure and ground state.", "In our tests on oxides, the gap in r²SCAN with a U missed measured ones by 0.5 eV on average, and was about as often too wide as too narrow.", "r²SCAN+U can choose the wrong magnetic order, or give one to a crystal that really has none.", "With a U, an order of the d orbitals can distort a crystal far more than it really does."], "caution": "Some of these results are doubtful; see the notes after them.", "structure": {"cell": {"a": 4.849, "b": 9.239, "c": 5.43}, "sites": [["Sr", "4a", 0.2473, 0.085, 0], ["Co", "4a", 0.098, 0.7496, 0.0015], ["O", "4a", 0.1399, 0.3273, 0.2744], ["O", "4a", 0.1477, 0.0957, 0.5021], ["O", "4a", 0.159, 0.3273, 0.7287]], "relaxed_in": "r²SCAN+U (U = 2.3 eV on Co)", "starting_structure": "a guess, made by putting other elements into another crystal's structure, and relaxing or resizing it with learned potentials"}, "values": {"electron_mass_mₑ": 21, "electron_masses_by_direction_mₑ": {"along c": 13, "along a": 16, "along b": "over 50"}, "electron_density_of_states_mass_mₑ": 12, "effective_density_of_conduction_states_at_300_K_per_cm3": 1.1e+21, "conduction_bottom_at": "zone-boundary point k = (0, 0.5, 0)", "distance_to_the_next_conduction_band_of_its_spin_eV": 0.0, "hole_mass_mₑ": 7.0, "hole_masses_by_direction_mₑ": {"along c": 3.8, "along a": 6.9, "along b": "over 50"}, "hole_density_of_states_mass_mₑ": 7.4, "effective_density_of_valence_states_at_300_K_per_cm3": 5.1e+20, "valence_top_at": "Γ", "distance_to_the_next_valence_band_of_its_spin_eV": 0.01}, "ground_state": {"method": "r²SCAN+U", "program": "dft", "energy_above_hull_meV_per_atom": 1, "magnetic_order": "antiferromagnetic", "kind_of_order_is_decided_in_this_method": false}, "notes_on_the_results": {"notes": ["The conduction band comes within 0.02 eV of its bottom at Γ too.", "Electrons, whose edge lies at the zone-boundary point k = (0, 0.5, 0): 12.6 mₑ along c, 16.1 along a and 640 along b, with a harmonic mean of 21.0. Their band comes within 0.02 eV of that edge at Γ, where the gap counts as direct. Their density-of-states mass, with all bands and valleys, is 12.1 mₑ. At the edge's own wavevector, the next band of its spin lies 0.14 eV higher. Among the states within 0.1 eV of the edge, that vertical distance falls to zero.", "Holes, whose edge lies at Γ: 3.77 mₑ along c, 6.93 along a and 51 along b, with a harmonic mean of 6.99. Their density-of-states mass, with all bands and valleys, is 7.40 mₑ. At the edge's own wavevector, the next band of its spin lies 0.07 eV lower. Among the states within 0.1 eV of the edge, that vertical distance falls to about 0.01 eV.", "HSE06 puts the conduction bottom at zone-boundary point k = (0, 0, 0.5), so the electrons' masses may differ from these.", "HSE06 puts the valence top at zone-boundary point k = (0, 0.5, 0), so the holes' masses may differ from these.", "The gap of these bands, 1.74 eV, is well under HSE06's, 2.91, but HSE06 can overstate the gaps of such compounds, so either may be the nearer.", "The remaining notes are on the crystal's structure and ground state.", "The crystal's structure is within 0.1 Å of space group Pnma.", "The crystal's relaxation began in space group Pnma with 20 atoms in the primitive cell, and didn't keep that symmetry.", "The pattern of the opposed spins is in doubt, since the order that was lowest in rougher runs seems to lack a change of structure by which the ground state gained."], "on_the_method": {"known_error": "We have no test on magnets or on bands as narrow as its electrons' and holes', whose masses depend strongly on the functional and the U, and whose real carriers often hop as small polarons."}}, "run_times": {"this_property": ["r²SCAN+U single point with band energies, 5 runs (20 atoms, 150 k-points, spin-polarised): from 66 s (bands at 197 k-points) to 2.1 min (bands at 320 k-points) on 16 vCPUs (AMD EPYC), summing to 7.7 min.", "BoltzTraP2, band interpolation and Boltzmann transport (20 atoms, 20 bands, 572 irreducible k-points): 18 s on 4 vCPUs (AMD EPYC).", "Together these used 2.1 vCPU-hours."]}}